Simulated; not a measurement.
{"material": "amorphous SiO₂/largely crystalline HfO₂ with an oxide layer of 50% B and 50% Bi", "family": "dipole layers between amorphous silica and largely crystalline hafnia", "design": {"dopant": "Bi", "codopant": "B", "share": 50}, "added_cations_1e14_per_cm2": {"B": 3.63, "Bi": 3.63}, "method": "Learned potentials made this structure. NEP89 quenched the two films, and PET-MAD relaxed them, and then, with every mass set to 25 u, melted the middle of the stack at 5000 K, held it at 3200 K for 4.5 ps, cooled it to 1400 K in 9 ps and then to 100 K, and relaxed it. r²SCAN at 500 eV (PAW, Γ point, dipole correction) then relaxed it for up to 12 steps, towards 0.12 eV/Å. Atoms tagged 0 stayed where the potentials put them, and those tagged 2 moved as one body. The undoped stacks' and crystalline oxides' values were calculated beforehand in the DFT code, with the same PAW files. A threshold shift is the vacuum step of a blank, which is the same stack with a layer of HfO₂, less this stack's.", "check_against_measurements": "This method missed its check: for six elements, differences between mean shifts were 0.32 V off, where 0.25 was allowed and predicting no change gives 0.44. That supports a large change's direction, and not its size. The other quantities are unchecked. No measured shift was compared for B. No measured shift was compared for Bi.", "limits": "There is no silicon channel, gate metal or fixed charge, and the layer was put at the interface by hand. The potentials have no explicit long-range electrostatics. PET-MAD's energies favour large dipoles more than r²SCAN's do, so it probably exaggerates differences between layers. The slab's free faces can set its gap. The melt's height is fixed by an assumed volume for each oxide, which the added thickness mostly repeats.", "note": "This is one small glass. Its step scatters from glass to glass by 0.6 to 1.2 V, depending on the layer, so only the mean of many is a prediction. A state's shares are as the DFT code divides it among the atoms, and another division would give other shares.", "zero_of_the_shifts": "The blank only adds HfO₂ to HfO₂, which should shift nothing, yet its vacuum step lies 0.26 ± 0.05 V from that of the stack with no layer, for an unknown cause. So the zero of these shifts is unsure by about that much, and those from the blank were mostly more negative than the measured ones.", "threshold_shift_of_all_cells_V": {"mean": -0.601, "standard_error": 0.066, "cells": 128, "mean_from_the_stack_with_no_layer": -0.336}, "r2SCAN": {"vacuum_step_hafnia_less_silica_eV": -0.475, "slab_gap_eV": 3.758, "highest_filled_state_shares": {"O": 0.89, "Si": 0.01, "Hf": 0.04, "Bi": 0.06, "B": 0.0}, "lowest_empty_state_shares": {"O": 0.46, "Si": 0.03, "Hf": 0.02, "Bi": 0.48, "B": 0.01}, "threshold_shift_V": -1.214, "largest_force_left_eV_per_angstrom": 0.068, "dopants": {"B": {"effective_coordination_number": 3.22, "oxygen_bond_angstrom": 1.395, "share_of_its_oxygens_on_Si": 0.38, "share_of_its_oxygens_on_Hf": 0.54}, "Bi": {"effective_coordination_number": 3.42, "oxygen_bond_angstrom": 2.189, "share_of_its_oxygens_on_Si": 0.46, "share_of_its_oxygens_on_Hf": 0.46}}, "Si_O_Si_bridges": 41, "oxygens_on_one_Si": 13, "O_O_bonds": 0}, "structure_from_the_learned_potentials": {"cell_angstrom": [10.5, 10.5, 29.0], "elements": "O O O O O O O O O Si O O Si Si O Si Si Si O O O O O O O Si O O O O O Si O O O O O O O O O O Si Si Si O Si O O O Si O O O Si Si O O Si Si Si O Si O Si Si O O Si O Si Si O Hf O O O O O O O Hf Hf O O O Hf Hf O Hf O O O Hf Hf O Hf O O O Hf O O O O O O Hf O O O O Hf O O Hf O Hf Hf O O O O Hf O Hf O O O O O Hf O Hf Hf O Hf Hf O Hf O Hf O O O Bi B O O Bi B O Bi O O Bi O O O B O B O O", "tags": "10010001001010111010110111011000110111100011001000000010111011111011000022212112122111212112221111111212121121222111112212211211122222122122212211111111111111111111", "positions_angstrom": [[2.323, 2.644, 10.123], [7.977, 2.748, 6.818], [0.426, 9.484, 7.4], [2.952, 9.764, 12.113], [2.584, 2.646, 5.69], [4.185, 0.449, 6.152], [9.515, 9.741, 5.214], [1.359, 5.748, 9.689], [2.039, 4.202, 7.717], [7.746, 1.691, 8.014], [9.456, 7.476, 14.216], [6.371, 1.012, 7.557], [2.423, 1.195, 9.407], [0.568, 9.525, 5.774], [2.968, 2.893, 14.399], [5.203, 4.664, 9.529], [0.114, 6.542, 13.482], [9.56, 9.828, 8.188], [6.107, 0.505, 10.283], [1.297, 8.131, 5.277], [8.964, 5.847, 10.052], [3.772, 0.401, 9.652], [8.597, 4.931, 5.577], [0.106, 6.518, 11.861], [7.618, 2.297, 9.492], [1.659, 3.191, 11.497], [0.085, 3.268, 6.189], [0.239, 3.908, 11.121], [5.433, 5.16, 11.054], [8.351, 9.051, 7.433], [9.152, 0.88, 8.018], [5.559, 10.349, 6.81], [1.643, 1.645, 12.459], [1.519, 7.249, 13.95], [2.138, 6.81, 7.452], [1.317, 0.325, 10.242], [9.457, 9.38, 9.734], [6.552, 2.851, 11.747], [2.558, 4.139, 12.372], [9.245, 4.48, 8.161], [2.243, 1.184, 7.843], [7.773, 6.522, 7.528], [0.003, 5.498, 10.611], [4.319, 8.848, 12.204], [9.147, 3.828, 6.652], [1.614, 5.299, 5.394], [1.957, 1.666, 14.257], [8.038, 7.598, 5.191], [1.598, 0.23, 5.441], [6.657, 4.666, 8.787], [1.607, 3.85, 6.198], [4.051, 5.562, 8.71], [10.165, 6.702, 6.557], [6.602, 9.758, 5.67], [6.22, 2.162, 10.324], [1.216, 6.734, 6.117], [7.674, 9.388, 12.313], [7.071, 5.136, 13.21], [5.035, 9.924, 9.596], [2.69, 1.112, 6.274], [5.977, 4.306, 12.374], [4.773, 3.853, 13.29], [1.578, 0.011, 11.818], [4.851, 8.716, 10.656], [3.098, 6.866, 14.142], [8.066, 5.465, 8.708], [5.002, 3.01, 9.614], [0.216, 9.892, 12.379], [8.619, 6.443, 6.155], [5.19, 9.317, 8.042], [2.451, 5.576, 8.465], [8.099, 9.102, 5.821], [5.428, 3.891, 21.992], [3.959, 7.392, 23.379], [2.663, 2.144, 23.754], [7.203, 0.331, 18.01], [5.105, 9.141, 23.805], [3.798, 2.331, 19.493], [1.162, 2.019, 20.052], [7.958, 3.893, 21.802], [1.2, 7.236, 18.266], [6.545, 5.641, 22.282], [1.294, 2.144, 22.279], [9.249, 2.187, 19.81], [9.817, 4.821, 16.738], [3.903, 7.421, 12.828], [1.296, 9.143, 22.277], [0.09, 5.516, 18.422], [10.356, 2.141, 23.806], [2.688, 0.499, 19.606], [9.189, 7.111, 18.253], [2.664, 9.146, 23.752], [2.662, 5.647, 23.753], [3.958, 0.391, 23.382], [7.844, 3.85, 19.696], [8.912, 9.238, 16.737], [2.961, 4.138, 19.47], [4.49, 10.358, 19.439], [3.994, 5.778, 18.805], [5.116, 2.879, 17.212], [6.83, 9.363, 16.49], [2.708, 7.393, 21.794], [5.039, 10.294, 16.638], [5.103, 5.64, 23.804], [1.682, 9.159, 20.018], [7.913, 5.644, 23.758], [6.672, 2.008, 20.051], [5.407, 1.274, 18.444], [0.178, 3.894, 21.992], [9.226, 8.993, 19.836], [0.179, 7.394, 21.992], [10.357, 9.143, 23.805], [9.209, 7.393, 23.384], [10.287, 0.459, 18.766], [6.829, 9.214, 20.25], [4.935, 6.863, 17.087], [7.213, 3.784, 17.824], [10.404, 8.822, 18.172], [3.957, 3.89, 23.382], [7.959, 0.393, 21.8], [5.775, 5.081, 16.486], [7.915, 2.145, 23.759], [7.96, 7.392, 21.8], [3.056, 9.662, 16.371], [1.671, 5.656, 20.181], [6.546, 2.143, 22.284], [10.369, 5.049, 14.015], [6.844, 5.641, 20.137], [1.629, 4.123, 18.068], [2.708, 0.393, 21.796], [5.43, 0.393, 21.992], [9.211, 0.391, 23.383], [0.18, 0.393, 21.988], [1.294, 5.644, 22.278], [2.71, 7.397, 19.55], [5.105, 2.142, 23.809], [6.546, 9.142, 22.282], [8.221, 0.259, 19.738], [5.432, 7.392, 21.991], [9.208, 3.892, 23.386], [7.914, 9.145, 23.757], [7.712, 7.48, 19.632], [2.706, 3.893, 21.798], [10.356, 5.643, 23.807], [0.53, 2.056, 14.898], [8.956, 0.139, 11.296], [3.422, 4.042, 13.587], [6.382, 7.526, 15.578], [7.299, 9.973, 14.588], [0.974, 4.117, 15.628], [10.461, 1.613, 19.494], [9.447, 4.933, 19.822], [10.008, 9.52, 14.92], [3.639, 7.612, 15.495], [2.49, 0.219, 14.653], [7.735, 5.858, 15.126], [1.011, 9.071, 16.375], [5.433, 9.545, 13.149], [6.409, 7.824, 18.046], [6.811, 9.641, 13.353], [3.602, 8.227, 17.931], [6.012, 3.877, 17.165], [2.461, 0.471, 17.656], [3.2, 5.278, 14.377]]}, "structure_after_r2SCAN": {"cell_angstrom": [10.5, 10.5, 29.0], "elements": "O O O O O O O O O Si O O Si Si O Si Si Si O O O O O O O Si O O O O O Si O O O O O O O O O O Si Si Si O Si O O O Si O O O Si Si O O Si Si Si O Si O Si Si O O Si O Si Si O Hf O O O O O O O Hf Hf O O O Hf Hf O Hf O O O Hf Hf O Hf O O O Hf O O O O O O Hf O O O O Hf O O Hf O Hf Hf O O O O Hf O Hf O O O O O Hf O Hf Hf O Hf Hf O Hf O Hf O O O Bi B O O Bi B O Bi O O Bi O O O B O B O O", "tags": "10010001001010111010110111011000110111100011001000000010111011111011000022212112122111212112221111111212121121222111112212211211122222122122212211111111111111111111", "positions_angstrom": [[2.273, 2.626, 10.12], [7.977, 2.748, 6.818], [0.426, 9.484, 7.4], [2.782, 9.75, 12.052], [2.584, 2.646, 5.69], [4.185, 0.449, 6.152], [9.515, 9.741, 5.214], [1.346, 5.754, 9.678], [2.039, 4.202, 7.717], [7.746, 1.691, 8.014], [9.179, 7.435, 14.129], [6.371, 1.012, 7.557], [2.365, 1.176, 9.412], [0.568, 9.525, 5.774], [2.722, 2.868, 14.388], [5.188, 4.633, 9.507], [-0.145, 6.511, 13.427], [9.56, 9.828, 8.188], [6.048, 0.457, 10.253], [1.297, 8.131, 5.277], [8.936, 5.88, 10.028], [3.71, 0.38, 9.661], [8.597, 4.931, 5.577], [0.022, 6.538, 11.812], [7.58, 2.264, 9.504], [1.537, 3.17, 11.458], [0.085, 3.268, 6.189], [0.143, 3.905, 11.035], [5.335, 5.074, 11.052], [8.351, 9.051, 7.433], [9.152, 0.88, 8.018], [5.559, 10.349, 6.81], [1.447, 1.64, 12.406], [1.257, 7.165, 13.955], [2.138, 6.81, 7.452], [1.21, 0.327, 10.195], [9.412, 9.361, 9.723], [6.404, 2.762, 11.743], [2.404, 4.12, 12.351], [9.245, 4.48, 8.161], [2.243, 1.184, 7.843], [7.773, 6.522, 7.528], [-0.03, 5.508, 10.578], [4.098, 8.779, 12.126], [9.147, 3.828, 6.652], [1.614, 5.299, 5.394], [1.693, 1.663, 14.214], [8.038, 7.598, 5.191], [1.598, 0.23, 5.441], [6.657, 4.666, 8.787], [1.607, 3.85, 6.198], [4.051, 5.562, 8.71], [10.165, 6.702, 6.557], [6.602, 9.758, 5.67], [6.151, 2.115, 10.292], [1.216, 6.734, 6.117], [7.484, 9.326, 12.262], [6.889, 5.024, 13.245], [4.957, 9.886, 9.59], [2.69, 1.112, 6.274], [5.812, 4.203, 12.388], [4.586, 3.74, 13.271], [1.407, 0.001, 11.782], [4.69, 8.653, 10.597], [2.839, 6.814, 14.054], [8.066, 5.465, 8.708], [4.983, 2.979, 9.523], [0.051, 9.876, 12.34], [8.619, 6.443, 6.155], [5.19, 9.317, 8.042], [2.451, 5.576, 8.465], [8.099, 9.102, 5.821], [4.805, 3.783, 21.865], [3.336, 7.283, 23.252], [2.04, 2.036, 23.627], [6.674, 0.25, 17.912], [4.482, 9.033, 23.678], [3.229, 2.23, 19.396], [0.587, 1.926, 19.942], [7.335, 3.784, 21.675], [0.699, 7.112, 18.104], [5.922, 5.533, 22.156], [0.671, 2.036, 22.152], [8.675, 2.08, 19.708], [9.392, 4.737, 16.563], [3.623, 7.363, 12.727], [0.672, 9.035, 22.15], [-0.437, 5.417, 18.317], [9.733, 2.033, 23.679], [2.132, 0.414, 19.494], [8.684, 7.008, 18.138], [2.041, 9.038, 23.625], [2.039, 5.539, 23.626], [3.335, 0.283, 23.255], [7.274, 3.739, 19.581], [8.459, 9.177, 16.647], [2.4, 4.031, 19.374], [3.932, 10.273, 19.33], [3.43, 5.671, 18.681], [4.571, 2.853, 17.146], [6.383, 9.291, 16.388], [2.085, 7.285, 21.668], [4.578, 10.226, 16.525], [4.48, 5.532, 23.678], [1.1, 9.048, 19.837], [7.29, 5.536, 23.631], [6.081, 1.907, 19.927], [4.851, 1.181, 18.32], [-0.445, 3.786, 21.866], [8.679, 8.888, 19.728], [-0.444, 7.285, 21.865], [9.734, 9.035, 23.678], [8.586, 7.284, 23.258], [9.743, 0.364, 18.655], [6.264, 9.092, 20.121], [4.472, 6.782, 16.989], [6.753, 3.632, 17.67], [9.919, 8.727, 18.099], [3.334, 3.782, 23.256], [7.336, 0.285, 21.673], [5.354, 5.019, 16.411], [7.292, 2.037, 23.632], [7.337, 7.284, 21.673], [2.604, 9.579, 16.298], [1.081, 5.556, 20.046], [5.923, 2.035, 22.158], [10.08, 5.0, 13.877], [6.258, 5.532, 19.994], [1.089, 3.986, 17.963], [2.085, 0.285, 21.669], [4.807, 0.285, 21.865], [8.588, 0.283, 23.256], [-0.443, 0.285, 21.861], [0.67, 5.536, 22.152], [2.17, 7.285, 19.416], [4.482, 2.034, 23.682], [5.923, 9.034, 22.155], [7.666, 0.145, 19.637], [4.809, 7.284, 21.864], [8.585, 3.784, 23.259], [7.291, 9.037, 23.63], [7.184, 7.37, 19.523], [2.083, 3.785, 21.671], [9.732, 5.535, 23.68], [0.256, 2.096, 14.8], [8.788, 0.082, 11.277], [3.24, 3.997, 13.577], [5.98, 7.464, 15.478], [7.015, 9.914, 14.52], [0.641, 4.125, 15.535], [9.888, 1.516, 19.386], [8.869, 4.825, 19.673], [9.579, 9.48, 14.85], [3.322, 7.612, 15.392], [2.138, 0.179, 14.57], [7.394, 5.792, 15.171], [0.561, 9.002, 16.301], [5.217, 9.458, 13.061], [5.931, 7.752, 17.923], [6.579, 9.571, 13.274], [3.114, 8.131, 17.837], [5.53, 3.792, 17.06], [1.989, 0.429, 17.53], [3.053, 5.25, 14.335]]}, "run_times": ["melt and quench of 2 cells with the learned potential PET-MAD, 64 runs (164 atoms): 2,165 to 8,249 s each on 4 vCPUs (AMD EPYC, Intel Xeon).", "r²SCAN relaxation, 128 runs (164 atoms): 113 to 926 s each on 16 vCPUs (AMD EPYC, Intel Xeon).", "HSE06 single point, 4 runs (164 atoms): 850 to 1,168 s each on 16 vCPUs (Intel Xeon)."]}